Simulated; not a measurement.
{"formula": "SrY3(BO3)4", "space_group": "R32", "property": "a calculation that gave no result", "of": {"calculation": "magnetocrystalline anisotropy", "settings": {"functional": "r2SCAN", "self-consistent": false}}, "method": {"name": "magnetocrystalline anisotropy, for the crystal as relaxed in r²SCAN", "program": "dft"}, "notes": ["The remaining notes are on the crystal's structure and ground state.", "Without a U, r²SCAN can turn an insulating oxide or halide with moments into a metal.", "r²SCAN can give a metal moments that are too large, or that the real one lacks, and can choose the wrong order."], "caution": "The crystal's structure or ground state is in some doubt; see the notes after the results.", "structure": {"cell": {"a": 10.194, "c": 8.619}, "sites": [["Sr", "3a", 0, 0, 0], ["Y", "9d", 0.5399, 0, 0], ["B", "3b", 0, 0, 0.5], ["B", "9e", 0.4583, 0, 0.5], ["O", "9e", 0.5935, 0, 0.5], ["O", "9e", 0.8651, 0, 0.5], ["O", "18f", 0.007, 0.2053, 0.1809]], "relaxed_in": "r²SCAN", "starting_structure": "a calculated one from the Alexandria database"}, "ground_state": {"method": "r²SCAN", "program": "dft", "energy_above_hull_meV_per_atom": 81, "magnetic_order": "ferromagnetic", "kind_of_order_is_decided_in_this_method": false}, "notes_on_the_results": {"notes": ["The anisotropy is not settled, since the spins' response to spin–orbit coupling could not be solved.", "The remaining notes are on the crystal's structure and ground state.", "The magnetic order is undecided, since a rougher run with opposed spins, which are slight within the atomic spheres, ended near or below parallel spins and wasn't followed up.", "The ground state's Fermi level lies about 0.2 eV below a gap of about 5.3 eV, with 1 hole between them for every 20 atoms. A functional without exact exchange, or a high symmetry, can spread out a carrier that the real crystal traps."]}, "run_times": {"this_calculation": ["r²SCAN single point with force-theorem magnetic anisotropy, stopped by an error (20 atoms, 160 k-points, spin-polarised): 72 s on 16 vCPUs (AMD EPYC)."]}}